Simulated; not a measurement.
{"formula": "Ti6PtBi2", "space_group": "P-62m", "property": "orbital make-up of the electronic states", "method": {"name": "r²SCAN, with Löwdin's projections of the states", "program": "our DFT code", "known_error": "In our tests on 61 crystals, our DFT code and VASP agreed within 0.05 eV on a centre and 1 point on a share nine times in ten, but another choice of orbitals often changes a share by 10 to 60% of itself, and typically moves a centre by 0.1 eV, or by 0.3 for an early metal's d and 0.7 for a metal's p."}, "notes": ["Our DFT code projects the states on free atoms' orbitals, made orthogonal by Löwdin's method, and our own script averages over energy, so counts and shares are approximate.", "A shell's centre is the mean energy of the middle 80% of its filled states, over all its element's atoms, and its marks are the means around their 10% and 90% points. Its count includes its share of the bonds, so a formally empty shell has one too.", "Energies are from the Fermi level, and states are counted down to −12 eV, or −17 for Ti 3d, Bi 6s and Bi 6p. A shell may have gaps between its marks, so its centre is a mean and needn't be a level. Weight in a distant band can pull a mark far out, and the centre too.", "Densities of states are of both spins, and are converged to about 5%, except beside narrow peaks and in dips. Those at the Fermi level are averaged over about 0.1 eV, so beside a steep edge they take in its tail.", "The rest of the states lies in shells that aren't named, such as most elements' outer s, or in no orbital, as between the atoms. Most metals' empty p shells aren't projected on, so their neighbours' counts and shares take in part of that weight.", "These states are calculated without spin–orbit coupling, which would split Bi 6p and Pt 5d."], "caution": "The crystal's structure or ground state is in some doubt; see the notes after the results.", "structure": {"cell": {"a": 7.445, "c": 3.576}, "sites": [["Ti", "3f", 0.3897, 0, 0], ["Ti", "3g", 0.7551, 0, 0.5], ["Pt", "1a", 0, 0, 0], ["Bi", "2d", "1/3", "2/3", 0.5]], "relaxed_in": "r²SCAN", "starting_structure": "a calculated one from the Open Quantum Materials Database"}, "values": {"filled_shells": {"Ti 3d": {"electrons_per_atom": 3.0, "centre_eV": -1.54, "lower_mark_eV": -4.6, "upper_mark_eV": -0.3}, "Pt 5d": {"electrons_per_atom": 8.7, "centre_eV": -4.62, "lower_mark_eV": -5.2, "upper_mark_eV": -3.6}, "Bi 6s": {"electrons_per_atom": 1.6, "centre_eV": -12.04, "lower_mark_eV": -12.7, "upper_mark_eV": -9.4}, "Bi 6p": {"electrons_per_atom": 3.8, "centre_eV": -3.81, "lower_mark_eV": -5.5, "upper_mark_eV": -1.7}}, "states_at_the_fermi_level_per_eV_per_atom": 0.63, "mean_states_per_eV_per_atom_in_ranges_from_the_fermi_level": {"−1.5 to 0 eV": 1.06, "−0.3 to 0 eV": 0.58, "0 to 0.3 eV": 0.96, "0 to 1.5 eV": 1.22}, "shares_at_the_fermi_level_percent": {"Ti 3d": 90, "Pt 5d": 2, "Bi 6p": 2, "the rest": 6}, "states_at_the_fermi_level_per_eV_per_atom_of_its_element": {"Ti 3d": 0.85, "Pt 5d": 0.14, "Bi 6s": 0.004, "Bi 6p": 0.048}}, "ground_state": {"method": "r²SCAN", "program": "our DFT code", "energy_above_hull_meV_per_atom": 73, "magnetic_order": "antiferromagnetic"}, "notes_on_the_results": {"notes": ["Within 1.5 eV of the Fermi level the density of states, per eV and atom and averaged over about 0.1 eV, is highest (1.66) at the upper end of that range. Within 1.5 eV of the Fermi level it is lowest (0.57) at −0.15 eV.", "The remaining notes are on the crystal's structure and ground state.", "Only some starts reach its moments, and DFT often gives such a metal moments that the real one lacks, so this one's may not be real.", "In its magnetic order, a distortion strains the crystal by up to 0.6% and shifts atoms by up to 0.01 Å, which is averaged out in the structure that is given."]}, "run_times": {"this_property": ["Our DFT code, r²SCAN single point with density of states (18 atoms, 6×6×6 k-mesh, 11×11×11 k-mesh for the density of states, spin-polarised): 4.5 min on 16 vCPUs (Intel Xeon)."]}}